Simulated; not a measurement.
{"material": "amorphous B₆₂Ti₁₇Si₁₅Al₆ oxide", "family": "silicate glasses and oxynitrides", "design": {"base": "B", "second": "Al", "second_percent": 6, "third": "Si", "third_percent": 15, "fourth": "Ti", "fourth_percent": 17, "nitrogen": 0}, "nominal_atomic_percent": {"Al": 2.26, "B": 23.31, "O": 62.41, "Si": 5.64, "Ti": 6.39}, "method": "One cell of this glass, which learned potentials quenched from the melt and DFT then relaxed. One cell's values scatter about the glass's. Springs kept the hot anions from pairing. So fast a quench leaves more disorder than a real glass has, and the composition may really crystallise or unmix. VASP then calculated the cells in r²SCAN+rVV10 at one k-point, without spin. A cell counts as relaxed if no force is over 0.15 eV/Å. A learned potential proposes how the ions follow a strain or a field, and directions in which it slides are pinned. That can leave one cell's modulus a fifth too high. The moduli are Voigt's averages, an upper bound. Neighbours are counted within 1.32 times the cation's usual distance to its three nearest anions, and their means are over the cations. The mean bond length averages each kind of bond's median. The formation energy is from the elements' crystals and molecules, whose runs had their own cutoff and k-meshes, with no correction. The electrons' responses are plain r²SCAN's. The spectrum is of independent electrons on a finer mesh, with the empty bands raised by HSE06's shift. Tauc's line is fitted where α is 30,000 to 200,000 per cm, and no gap is given where it ends well below the cells' lowest transitions. The index is at 633 nm, from ε∞ in a finite field, with that spectrum's dispersion.", "check_against_measurements": {"summary": "Against measurements on dense films and bulk glasses of oxides and oxynitrides, this method's mean error, and its root-mean-square error in a change, were: density 1% low and 5% (45 cases); Young's modulus 18% low and 21% (29 cases); index 1% high and 3% (34 cases); dielectric constant κ 3% low and 37% (76 cases); Tauc gap 13% low and 23% (31 cases, and 1 with no value). Over amorphous materials of all sorts, they were 1% high and 2% for 50 bond lengths, and 1% high and 13% for 53 coordination numbers. No formation energy or thermal conductivity was compared.", "properties": {"density": {"bar": "met", "least_change_taken_as_resolved": "12%"}, "Young's modulus": {"bar": "missed, with an error in a change of 21% (23% among films), against a bar of 11% and 64% for predicting no change", "least_change_taken_as_resolved": "26%"}, "refractive index": {"bar": "missed, with an error in a change of 4.1% among films, against a bar of 3.5% and 19% for predicting no change", "least_change_taken_as_resolved": "7%"}, "dielectric constant κ": {"bar": "missed, with an error in a change of 37% (45% among films), against a bar of 15% and 90% for predicting no change", "least_change_taken_as_resolved": "57%"}, "Tauc gap": {"bar": "missed, with an error in a change of 23%, against a bar of 9% and 39% for predicting no change", "least_change_taken_as_resolved": "26%"}, "mean bond length": {"bar": "missed, with an error in a change of 2.7% among films, against a bar of 2% and 22% for predicting no change", "least_change_taken_as_resolved": "4%"}, "mean coordination number": {"bar": "missed, with an error in a change of 13% (15% among films), against a bar of 10% and 69% for predicting no change", "least_change_taken_as_resolved": "17%"}}}, "atoms_in_the_cell": {"Al": 3, "B": 23, "O": 63, "Si": 5, "Ti": 7}, "density_g_per_cm3": 2.352, "mean_coordination": 3.579, "mean_bond_length_angstrom": 1.562, "formation_energy_ev_per_atom": -2.763, "static_dielectric_constant": 5.691, "refractive_index": 1.644, "tauc_gap_ev": 4.781, "electronic_dielectric_constant": 2.64, "hse06_gap_between_levels_at_gamma_ev": 4.887, "failures": ["It gave no elastic constants. They came out unstable, which this method's noise can cause."], "structure_from_the_learned_potential": {"cubic_cell_side_angstrom": 10.826, "positions_angstrom": {"Al": [[9.685, 5.297, 1.625], [10.822, 0.798, 4.897], [10.237, 10.267, 2.054]], "B": [[3.52, 9.621, 8.399], [0.534, 3.267, 0.874], [8.404, 0.023, 6.178], [6.92, 7.231, 3.65], [9.333, 7.718, 3.227], [9.458, 2.699, 10.044], [0.218, 9.777, 7.219], [10.667, 4.358, 8.591], [5.837, 1.192, 4.643], [1.578, 0.126, 2.333], [2.698, 2.694, 7.276], [7.438, 9.104, 7.603], [9.24, 6.128, 7.622], [3.022, 3.126, 0.709], [2.226, 0.677, 8.359], [6.897, 1.759, 6.936], [1.891, 7.896, 7.388], [7.485, 9.429, 10.111], [1.841, 5.989, 4.287], [3.405, 6.19, 7.235], [0.534, 7.391, 2.834], [8.091, 0.286, 3.787], [4.254, 8.661, 10.349]], "O": [[2.124, 6.626, 6.944], [3.041, 8.552, 0.16], [3.338, 3.98, 10.518], [3.992, 2.695, 1.593], [6.66, 2.613, 7.937], [0.704, 8.485, 7.208], [6.774, 0.376, 4.031], [0.232, 2.466, 5.096], [4.478, 6.517, 6.493], [2.844, 0.502, 2.572], [1.083, 10.239, 1.3], [4.422, 9.646, 9.412], [1.313, 7.215, 3.951], [6.893, 10.348, 0.123], [8.14, 9.581, 6.479], [8.1, 1.109, 6.899], [1.741, 0.252, 9.557], [8.129, 7.91, 3.752], [5.273, 7.79, 10.592], [8.639, 0.156, 2.568], [9.453, 6.127, 0.134], [2.424, 3.542, 6.236], [4.78, 1.591, 3.91], [10.754, 8.362, 10.195], [0.5, 0.39, 3.244], [10.425, 10.268, 8.347], [1.13, 4.158, 9.037], [1.769, 1.782, 7.695], [6.345, 7.184, 2.434], [8.137, 8.356, 10.643], [9.65, 10.697, 0.395], [1.007, 4.935, 4.531], [9.003, 0.3, 4.872], [0.353, 10.512, 6.112], [6.074, 4.918, 0.55], [10.374, 5.355, 7.729], [3.192, 5.786, 4.279], [6.2, 5.414, 8.403], [5.548, 4.449, 3.298], [6.579, 8.094, 7.406], [8.306, 5.968, 6.658], [3.634, 6.382, 1.485], [10.316, 2.583, 0.285], [0.344, 4.401, 1.543], [2.955, 8.42, 8.093], [5.944, 1.563, 5.943], [10.285, 8.696, 2.967], [7.543, 9.752, 8.781], [2.009, 6.272, 10.245], [9.063, 7.147, 8.53], [6.891, 2.047, 1.624], [9.659, 3.526, 8.986], [3.883, 2.78, 7.923], [1.758, 2.635, 0.865], [3.539, 5.308, 8.317], [3.18, 10.749, 7.711], [5.622, 4.364, 6.077], [2.471, 2.848, 3.75], [8.275, 4.448, 2.191], [1.11, 7.366, 1.597], [6.316, 6.703, 4.749], [8.341, 1.93, 10.095], [10.004, 6.547, 2.906]], "Si": [[1.484, 3.434, 4.908], [3.521, 1.925, 2.972], [9.395, 7.452, 10.09], [2.423, 7.15, 0.714], [2.465, 4.923, 9.513]], "Ti": [[6.648, 3.84, 1.921], [4.897, 5.383, 4.691], [6.501, 6.363, 6.91], [7.911, 0.88, 0.687], [5.372, 3.875, 7.811], [0.213, 10.153, 10.069], [5.391, 6.498, 1.041]]}}, "structure_relaxed_by_dft": {"cubic_cell_side_angstrom": 10.858, "positions_angstrom": {"Al": [[9.739, 5.312, 1.634], [10.829, 0.804, 4.9], [10.258, 10.306, 2.058]], "B": [[3.531, 9.663, 8.413], [0.532, 3.264, 0.876], [8.422, 0.033, 6.185], [6.965, 7.194, 3.716], [9.376, 7.735, 3.251], [9.514, 2.685, 10.034], [0.242, 9.798, 7.219], [10.734, 4.382, 8.601], [5.803, 1.144, 4.672], [1.571, 0.133, 2.349], [2.594, 2.725, 7.347], [7.5, 9.148, 7.655], [9.308, 6.185, 7.636], [3.021, 3.153, 0.726], [2.193, 0.692, 8.429], [6.808, 1.664, 6.971], [1.939, 7.922, 7.361], [7.547, 9.44, 10.175], [1.848, 6.001, 4.298], [3.461, 6.197, 7.239], [0.554, 7.402, 2.831], [8.11, 0.327, 3.778], [4.286, 8.714, 10.382]], "O": [[2.195, 6.655, 6.907], [3.058, 8.6, 0.142], [3.342, 4.03, 10.585], [3.973, 2.738, 1.636], [6.533, 2.53, 7.957], [0.75, 8.51, 7.181], [6.797, 0.446, 4.004], [0.181, 2.481, 5.081], [4.551, 6.46, 6.482], [2.834, 0.524, 2.596], [1.082, 10.262, 1.32], [4.444, 9.681, 9.42], [1.332, 7.237, 3.956], [6.948, 10.364, 0.149], [8.194, 9.619, 6.521], [8.062, 1.12, 6.88], [1.745, 0.278, 9.647], [8.179, 7.863, 3.813], [5.314, 7.859, 10.667], [8.667, 0.197, 2.558], [9.529, 6.131, 0.136], [2.318, 3.562, 6.299], [4.771, 1.598, 3.934], [10.806, 8.388, 10.246], [0.482, 0.4, 3.252], [10.511, 10.262, 8.376], [1.171, 4.202, 9.045], [1.693, 1.78, 7.759], [6.337, 7.203, 2.522], [8.19, 8.356, 10.704], [9.681, 10.729, 0.393], [0.996, 4.956, 4.535], [9.018, 0.304, 4.874], [0.332, 10.556, 6.12], [6.094, 4.99, 0.544], [10.426, 5.389, 7.75], [3.2, 5.775, 4.287], [6.254, 5.366, 8.278], [5.59, 4.474, 3.265], [6.603, 8.156, 7.46], [8.39, 6.076, 6.637], [3.654, 6.435, 1.487], [10.333, 2.599, 0.281], [0.35, 4.394, 1.563], [3.001, 8.452, 8.07], [5.844, 1.356, 6.015], [10.296, 8.735, 2.972], [7.635, 9.765, 8.843], [2.033, 6.316, 10.269], [9.115, 7.178, 8.573], [6.933, 2.105, 1.56], [9.741, 3.525, 8.987], [3.767, 2.843, 8.019], [1.758, 2.637, 0.842], [3.578, 5.366, 8.359], [3.139, 10.8, 7.762], [5.407, 4.125, 5.989], [2.463, 2.857, 3.801], [8.31, 4.502, 2.199], [1.134, 7.407, 1.599], [6.383, 6.612, 4.811], [8.406, 1.894, 10.06], [10.068, 6.577, 2.897]], "Si": [[1.444, 3.448, 4.931], [3.513, 1.944, 3.005], [9.455, 7.467, 10.137], [2.442, 7.2, 0.705], [2.499, 4.962, 9.549]], "Ti": [[6.686, 3.891, 1.886], [4.893, 5.325, 4.694], [6.59, 6.454, 6.901], [7.949, 0.902, 0.661], [5.306, 3.847, 7.771], [0.224, 10.186, 10.113], [5.419, 6.563, 1.086]]}}, "run_times": ["melt and quench on the learned potential PET-MAD-S 1.6 (with VASP's single points, to correct its pressure), 6 runs (101 to 104 atoms): 3,591 to 6,326 s each on 4 vCPUs (AMD EPYC, Intel Xeon).", "r²SCAN+rVV10 relaxation in VASP, 6 runs (101 to 104 atoms): 504 to 2,031 s each on 16 vCPUs (AMD EPYC, Intel Xeon).", "r²SCAN response to a field in VASP, 4 runs (101 to 104 atoms): 1,007 to 2,326 s each on 16 vCPUs (AMD EPYC, Intel Xeon).", "r²SCAN response to a field in VASP (again, by damped steps, as the Born charges had missed their sum rule), 2 runs (101 atoms): 1,966 to 2,981 s each on 16 vCPUs (AMD EPYC).", "r²SCAN+rVV10 force constants in VASP, 3 runs (101 to 104 atoms): 854 to 1,321 s each on 16 vCPUs (AMD EPYC).", "r²SCAN+rVV10 elastic constants in VASP, 5 runs (101 to 104 atoms): 818 to 1,659 s each on 16 vCPUs (AMD EPYC, Intel Xeon).", "HSE06 levels in VASP, 4 runs (101 to 104 atoms): 92 to 183 s each on 16 vCPUs (AMD EPYC, Intel Xeon).", "r²SCAN optical spectrum in VASP, 4 runs (101 to 104 atoms): 541 to 846 s each on 16 vCPUs (AMD EPYC, Intel Xeon).", "r²SCAN+rVV10 elastic constants in VASP, with no result: 1,307 s on 16 vCPUs (AMD EPYC).", "r²SCAN response to a field in VASP (again, by damped steps, as the Born charges had missed their sum rule), with no result: 2,835 s on 16 vCPUs (AMD EPYC)."]}